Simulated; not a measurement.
{"formula": "Sn3O4", "space_group": "P2_1/c", "property": "self-trapping of a carrier as a small polaron", "of": {"carrier": "electron"}, "method": {"name": "r²SCAN+rVV10 supercell at one k-point, searched from several distortions in PBEsol, with the carrier's self-interaction avoided by taking its energy from an orbital of the distorted, neutral cell and its forces from a run with a twentieth of it, and corrected for the cell's size", "program": "VASP 6.6.1, with our DFT code for the permittivities, and pydefect 0.10.1 for the correction", "known_error": "In 34 cases in oxides and halides, of which only three were free holes, it agreed with measurement on whether a carrier traps itself."}, "notes": ["A starting distortion around a single atom was calculated for Sn, and for no other element.", "The values leave out spin–orbit coupling.", "The remaining notes are on the crystal's structure and ground state.", "The gap in r²SCAN+rVV10 is typically 20 to 30% too narrow, by our tests."], "values": {"trapping_energy_eV": 0.0}, "structure": {"cell": {"a": 8.142, "b": 4.843, "c": 5.751, "beta": 94.85}, "sites": [["Sn", "2a", 0, 0, 0], ["Sn", "4e", 0.3263, 0.0018, 0.7091], ["O", "4e", 0.0965, 0.1975, 0.7245], ["O", "4e", 0.2313, 0.6802, 0.5028]], "relaxed_in": "r²SCAN+rVV10", "starting_structure": "a calculated one from the Materials Cloud three-dimensional crystals database, as copied in the data set Massive Atomic Diversity"}, "ground_state": {"method": "r²SCAN+rVV10", "program": "our DFT code", "energy_above_hull_meV_per_atom": 25, "magnetic_order": "none"}, "notes_on_the_results": {"notes": ["The supercell has 56 atoms, and its images lie 9.7 Å apart. In that cell, at one mean-value k-point, away from Γ, VASP relaxed four starting distortions with PBEsol, in which none bound the electron, and then the likeliest that hadn't stayed localised with r²SCAN+rVV10. In r²SCAN+rVV10, at that k-point, the undistorted cell's lowest empty orbital is 70% on Sn and 30% on O, counting only what lies within spheres about the atoms, which would miss much of it if it is s-like.", "No self-trapped electron was found. Held on a single Sn (one with 6 O neighbours), it costs 0.6 eV more than a free one in PBEsol. From the likeliest other starting structure it spread too far to count as localised in both functionals, even when the forces that it exerts on the atoms were artificially increased. So the trapping energy is given as 0. A large polaron, wider than the cell, isn't ruled out."]}, "run_times": {"this_property": ["Our DFT code, r²SCAN single point, 2 runs (14 atoms): 6 s (48 k-points) and 15 s (160 k-points) on 4 vCPUs.", "Our DFT code, r²SCAN single point with band energies, 3 runs (14 atoms, 48 k-points): from 7 s (bands at 24 k-points) to 20 s (bands at 97 k-points) on 4 vCPUs, summing to 36 s.", "Our DFT code, r²SCAN DFPT Γ-point phonons, permittivity and Born charges with their ground state (14 atoms, 72 k-points, further k-points of its own for the field's response): 45 s on 16 vCPUs (AMD EPYC).", "pydefect, finite-size charge corrections: 3 s on 4 vCPUs (AMD EPYC)."]}}